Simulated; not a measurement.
{"material": "amorphous Al₂SiO₅", "defect": "interstitial Na", "method": "These results are calculated by density functional theory, in the hybrid HSE06 unless a key names another functional. The film is modelled by 6 periodic cells, with no surface, which were chosen from 8 for a low energy, a wide gap and few dangling bonds. First the learned potential PET-MAD-S 1.6 quenched them from the melt at about 70 K/ps, with springs to keep hot anions from pairing. r²SCAN then aged each by keeping whichever of over 100 local disturbances lowered it, and r²SCAN+rVV10 relaxed it to zero stress. Plain r²SCAN then relaxed its atoms once more. Each site is a random hollow of a cell. The film only relaxes about the defect, and isn't melted or annealed with it, so an impurity that was there during growth may be bonded otherwise. The search can move the defect by a bond or more, and to another place at each charge. Our plane-wave PAW DFT code relaxed each charge at fixed volume and spin, first in r²SCAN (500 eV) from distorted starts and from the neighbouring charges' structures, and then in HSE06 (450 eV) from the best of those, at the k-point (¼, ¼, ¼), with Γ too for the band edges. Spin–orbit coupling and zero-point motion are left out. Charged cells have Kumagai and Oba's correction, and vertical levels that of Gake et al., both in our own code, with the film's dielectric constants from perturbation theory in r²SCAN, at Γ in one to three of its cells.", "known_error": "In our tests, mostly on vacancies, H and main-group guests in oxides and nitrides, a site's thermodynamic level in HSE06 moved by 0.05 eV in VASP at the same structures (root mean square), by 0.2 in a cell four times as large, and by 0.2 with 60% more starts, which moved a mean of six sites by 0.1. Most hardly moved, and a few by 1 eV or more. Those starts moved HSE06's vertical levels by 0.4 eV, and formation energies in both HSE06 and r²SCAN by 0.2, apart from two sites in Si₃N₄. Where we compared them, HSE06's gaps of such cells lay from about 1.5 eV under measured ones (SiO₂ and AlN) to about 1 over (Nb₂O₅), so whether a level near an edge is in a real film's gap isn't settled.", "check_against_measurements": "In HSE06, eleven vertical levels in amorphous oxides were 0.9 eV from measured absorption, photoemission and detrapping energies (root mean square), which misses our bar of 0.6, though an absorption also has the attraction that these leave out. The error in a change was 1.2 eV, against 2.1 for predicting none. HSE06's thermodynamic levels in two silicate glasses failed against redox potentials in melts: under 80% of pairs were in order, and changes were worse than predicting none. A melt compensates each charge and these cells don't, and the errors follow the defect's charge, by about 1 eV for each unit.", "warnings": ["Some of these results are doubtful; see the notes after them."], "definitions": "A level is the Fermi level at which two relaxed charges are equal in energy, whatever barrier lies between them. A vertical level keeps the atoms of its first charge, and has no attraction between electron and hole. Each method's edges are its own highest filled and lowest empty levels of the same cell with nothing added. They can be tail states, and they and the film's own traps can lie on the miscoordinated atoms that a fast quench leaves. U is the level at which a charge gains an electron less that at which it loses one. It is given only at sites where every carrier is on or beside the defect, and the spin on the Na changes in both steps with no bond between anions made or broken, so its mean needn't be the difference of the mean levels. A carrier counts as spread if under about half of it lies in a sphere of 15 atoms' volume. So small a cell can't hold a shallow, hydrogen-like state. A state with no unpaired electron is spin-restricted. Each method has its own state of each charge, which is the lowest that it found, except that one with a spread carrier has to be 0.7 eV lower to count, and one with a carrier trapped elsewhere 0.5 eV. Charges that weren't tried can be lower, as the film itself can trap further carriers. A bond is any contact within 0.45 Å of the covalent radii's sum that no third atom bridges at over 80°. Formation energies have the Fermi level at the method's own valence edge, and exchange atoms with bcc Na. They leave out what the glass itself gained, where undoing the defect shows a gain. If the Na held all the change, its formal valence would be the charge. An atom's spin or share is that in its Voronoi cell.", "charges_tried": ["+1", "0"], "site": "6 of 6", "place_angstrom": [9.33, 9.62, 10.04], "the_host_cells_atoms_by_number_of_bonds_in_r2scan": {"Al": {"4": 16, "5": 12}, "O": {"2": 30, "3": 40}, "Si": {"4": 14}}, "structure_before_relaxing_made_from_the_r2scan_host": {"lattice_angstrom": [[10.756, -0.027, -0.294], [-0.025, 11.6, -0.233], [-0.302, -0.238, 11.063]], "positions_angstrom": {"Al1": [3.7, 5.44, 9.63], "Al2": [6.23, 11.25, 5.33], "Al3": [1.6, 9.46, 2.93], "Al4": [10.2, 5.68, 7.86], "Al5": [1.47, 8.46, 7.43], "Al6": [0.37, 2.88, 9.09], "Al7": [8.28, 5.24, 5.98], "Al8": [6.31, 8.05, 1.37], "Al9": [2.16, 4.86, 0.36], "Al10": [10.16, 1.67, 4.22], "Al11": [3.55, 9.55, 9.63], "Al12": [0.6, 6.33, 2.18], "Al13": [4.52, 2.44, 5.74], "Al14": [3.62, 1.54, 2.77], "Al15": [4.08, 5.71, 5.46], "Al16": [8.96, 6.62, -0.29], "Al17": [0.92, 7.25, 9.82], "Al18": [1.61, 6.89, 4.69], "Al19": [8.89, 1.44, 1.36], "Al20": [6.4, 11.24, 2.11], "Al21": [2.3, 0.08, 4.79], "Al22": [10.54, 3.34, 0.12], "Al23": [7.59, 9.15, 4.2], "Al24": [10.59, 11.25, 8.12], "Al25": [3.98, 10.25, 1.8], "Al26": [8.38, 6.52, 2.61], "Al27": [1.57, 1.5, 6.78], "Al28": [7.94, 3.71, 8.82], "O29": [10.15, 5.16, 5.93], "O30": [2.06, 5.95, 10.19], "O31": [6.15, 1.55, 5.4], "O32": [7.86, 4.78, 10.47], "O33": [4.34, 1.95, 10.14], "O34": [0.55, 1.34, 8.21], "O35": [8.7, 1.38, 5.02], "O36": [0.85, 1.13, 5.23], "O37": [7.33, 5.46, 1.78], "O38": [0.73, 4.38, 8.18], "O39": [0.91, 10.24, 4.43], "O40": [10.05, 0.82, 2.66], "O41": [5.68, 9.67, 1.6], "O42": [4.01, 2.84, 1.74], "O43": [4.5, 1.97, 7.45], "O44": [2.85, 10.75, 3.15], "O45": [10.93, 9.98, 6.81], "O46": [7.53, 3.79, 5.47], "O47": [6.48, 8.93, 5.52], "O48": [2.91, 9.05, 6.61], "O49": [7.57, 0.45, 1.4], "O50": [0.72, 5.58, 3.87], "O51": [8.55, 4.98, 7.77], "O52": [9.98, 6.33, 9.64], "O53": [4.97, 8.73, 10.13], "O54": [4.62, 10.82, 5.7], "O55": [7.49, 8.03, 2.77], "O56": [8.89, 5.62, 3.96], "O57": [4.78, 0.3, 2.25], "O58": [3.07, 10.34, 0.15], "O59": [0.81, 10.67, 1.45], "O60": [1.17, 3.09, 10.63], "O61": [0.91, 8.56, 0.13], "O62": [3.37, 6.75, 4.04], "O63": [2.13, 3.08, 6.52], "O64": [3.39, 4.72, 8.12], "O65": [10.51, 1.47, 0.44], "O66": [7.72, 6.84, 6.01], "O67": [2.46, 0.01, 6.62], "O68": [9.64, 6.78, 1.37], "O69": [3.65, 4.31, 11.01], "O70": [7.4, 7.72, -0.21], "O71": [4.5, 4.09, 5.25], "O72": [9.25, 9.3, 4.67], "O73": [5.19, 6.23, 9.57], "O74": [7.98, 2.1, 7.43], "O75": [9.51, 3.05, 9.51], "O76": [3.52, 1.48, 4.55], "O77": [1.89, 1.41, 2.39], "O78": [8.84, 3.21, 1.08], "O79": [2.42, 6.11, 1.73], "O80": [3.88, 10.71, 8.41], "O81": [5.09, 6.79, 6.32], "O82": [6.61, 7.99, 8.13], "O83": [2.16, 8.56, 9.12], "O84": [0.73, 8.02, 5.75], "O85": [0.52, 7.11, 8.06], "O86": [2.28, 5.75, 6.07], "O87": [10.27, 3.33, 3.86], "O88": [9.01, 0.02, 8.82], "O89": [6.41, 0.77, 9.01], "O90": [6.9, 10.75, 3.74], "O91": [5.02, 6.96, 1.79], "O92": [0.49, 4.81, 1.18], "O93": [7.39, 11.21, 6.59], "O94": [6.25, 3.36, 8.94], "O95": [0.96, 7.85, 3.17], "O96": [6.31, 3.35, 0.64], "O97": [0.62, 10.74, 9.84], "O98": [3.12, 8.65, 2.15], "Si99": [3.58, 10.49, 6.85], "Si100": [-0.05, 9.46, 5.51], "Si101": [6.43, 7.64, 6.51], "Si102": [3.56, 7.09, 2.4], "Si103": [1.43, 10.06, -0.04], "Si104": [7.59, 4.28, 0.76], "Si105": [5.33, 2.02, 8.82], "Si106": [2.13, 4.52, 7.2], "Si107": [0.58, 0.71, 1.92], "Si108": [10.25, 4.82, 4.34], "Si109": [7.6, 2.24, 5.79], "Si110": [7.7, 0.53, 8.07], "Si111": [5.96, 7.61, 9.55], "Si112": [4.73, 3.16, 0.37], "Na113": [9.33, 9.62, 10.04]}}, "gap_in_hse06_ev": 5.57, "gap_in_r2scan_ev": 4.43, "levels": [{"charges": "+1/0", "above_valence_edge_in_hse06_ev": 4.9, "below_conduction_edge_in_hse06_ev": 0.67, "above_valence_edge_in_r2scan_ev": 3.97, "notes_on_hse06": ["Here a carrier lies mainly on the film's atoms beyond the defect's first neighbours at charge 0, in a trap that the film has anyway or that the defect made."]}], "states_in_hse06": [{"charge": "+1", "unpaired_electrons": 0, "lowest_of_the_charges_tried_at_fermi_levels": "below 4.90 eV", "formation_energy_in_r2scan_ev": -4.24, "correction_included_in_hse06_ev": 0.41, "bonds_of_the_added_Na": "O at 2.16, O at 2.38, O at 2.40, O at 2.66, O at 2.71 Å", "unpaired_electrons_tried_in_either_method": [0], "starts": {"HSE06": 1, "r²SCAN": 9}, "largest_force_ev_per_angstrom": 0.011, "relaxed_positions_of_atoms_that_moved_over_0.15_angstrom": {"O53": [5.09, 8.99, 9.99], "O73": [5.02, 6.43, 9.69], "O80": [3.8, 10.81, 8.48], "Na113": [5.72, 11.25, 10.34]}}, {"charge": "0", "unpaired_electrons": 1, "carriers": "some trapped elsewhere in the film", "lowest_of_the_charges_tried_at_fermi_levels": "above 4.90 eV", "formation_energy_in_r2scan_ev": -0.28, "bonds_of_the_added_Na": "O at 2.21, O at 2.24, O at 2.39, O at 2.76 Å", "atoms_with_most_spin": [{"atom": "Al19", "spin": 0.57, "from_the_added_atom_angstrom": 3.7, "bonds": "O at 1.73, O at 1.85, O at 1.89 Å"}], "other_minima": [{"uncorrected_energy_over_this_in_hse06_ev": 0.07, "unpaired_electrons": 1}], "unpaired_electrons_tried_in_either_method": [1], "starts": {"HSE06": 2, "r²SCAN": 21}, "largest_force_ev_per_angstrom": 0.015, "relaxed_positions_of_atoms_that_moved_over_0.15_angstrom": {"Al19": [8.38, 1.57, 1.92], "Al21": [2.21, 0.18, 4.62], "O42": [3.86, 2.73, 1.63], "O44": [2.94, 10.58, 3.27], "O49": [7.59, 0.18, 1.27], "O53": [5.11, 9.03, 9.96], "O54": [4.74, 10.85, 5.87], "O65": [10.85, 1.53, 0.43], "O73": [5.0, 6.44, 9.71], "O77": [1.85, 1.15, 2.77], "O80": [3.69, 10.84, 8.42], "Na113": [6.86, 10.66, 10.11]}}], "notes_on_the_results": {"warnings": ["HSE06 often shares a hole between two O in silica, as at five of our six sites of Al there, where spin resonance finds it on one."]}}